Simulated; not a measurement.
{"formula": "Ca2YIn2", "space_group": "P4/mbm", "property": "Bader charges", "method": {"name": "r²SCAN, with Bader's analysis of the density", "program": "our DFT code", "known_error": "In our tests on over 100 crystals, our DFT code's and VASP's mean charges of an element differed by 0.01 e in the median, and by about 0.3 e at most, in perchlorates, where our DFT code's match a calculation with all the electrons."}, "notes": ["A Bader charge is not an oxidation state: in a salt it's usually smaller, and in an alloy it also counts how the atoms share the space.", "Our own script averages the atoms' charges, and gives any maximum of the density on a bond between two like atoms of a non-metal or metalloid to those atoms."], "caution": "Some of these results are doubtful; see the notes after them.", "values": {"mean_charges_e": null}, "structure": {"cell": {"a": 8.628, "c": 4.106}, "sites": [["Ca", "4g", 0.1699, 0.6699, 0], ["Y", "2b", 0, 0, 0.5], ["In", "4h", 0.3718, 0.8718, 0.5]], "relaxed_in": "r²SCAN", "starting_structure": "a calculated one from the Alexandria database"}, "ground_state": {"method": "r²SCAN", "program": "our DFT code", "energy_above_hull_meV_per_atom": 99, "magnetic_order": "ferromagnetic", "kind_of_order_is_decided_in_this_method": false}, "notes_on_the_results": {"notes": ["A run for this analysis departs from the ground state's: a moment differs by 0.55 μB. So one of the two isn't converged, or they are in different states. For that reason its figures, which follow, don't count as the crystal's values.", "Bader charges, in e, as each element's mean: Ca +1.31, Y +0.93 and In −1.78.", "The atoms' regions have mean volumes, in Å³, of: Ca 15.9, Y 29.8 and In 45.6.", "The remaining notes are on the crystal's structure and ground state.", "The magnetic order is undecided, since the lowest states are too close to rank with confidence. DFT often gives a metal weak moments that the real one lacks, so this one's may not be real."]}, "run_times": {"this_property": ["Our DFT code, r²SCAN single point with Bader charges, 2 runs (10 atoms, 288 k-points, spin-polarised): 36 to 74 s each on 16 vCPUs (Intel Xeon)."]}}